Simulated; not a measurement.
{"formula": "La2MgMnO6", "space_group": "C2/m", "property": "magnetic ground state among collinear orders", "method": {"name": "r²SCAN+U (U = 1.7 eV on Mn)", "program": "dft", "known_error": "On oxides and halides with a U in our tests, it told rightly whether a magnet has a net moment or is an antiferromagnet in 158 of 184, missed measured ordered moments by 0.3 μB on average, and gave an order to 10 of 11 that really have none. Its competing phases and elements may have used one too. Put on one zero, their energies agreed within 0.13 meV per atom in nine of ten, but about one magnetic run in fifty ended in another state."}, "notes": ["The moments are spins alone, and a site's is that within a sphere whose radius is about 0.4 of its atom's shortest bond.", "In our tests on oxides, the gap in r²SCAN with a U missed measured ones by 0.5 eV on average, and was about as often too wide as too narrow."], "caution": "Some of these results are doubtful; see the notes after them.", "values": {"magnetic_order": "antiferromagnetic", "kind_of_order_is_decided_in_this_method": true, "net_moment_μB_per_formula_unit": 0.0, "site_moments_μB": {"Mn": [2.57, -2.57]}, "list_of_orders": [{"order": "the ground state's order (spins opposed in 2/3 of the Mn–Mn pairs at 5.47 Å, half at 5.49 Å and all at 5.53 Å)", "energy_meV_per_magnetic_atom": -4.2}, {"order": "spins opposed in 2/3 of the Mn–Mn pairs at 5.47 Å, half at 5.49 Å and none at 5.53 Å", "energy_meV_per_magnetic_atom": -3.2}, {"order": "spins opposed in none of the Mn–Mn pairs at 5.47 Å, all at 5.49 Å and all at 5.53 Å", "energy_meV_per_magnetic_atom": -2.5}, {"order": "spins opposed in 2/3 of the Mn–Mn pairs at 5.47 Å, all at 5.49 Å and none at 5.53 Å", "energy_meV_per_magnetic_atom": -2.2}, {"order": "parallel spins", "energy_meV_per_magnetic_atom": 0}]}, "structure": {"cell": {"a": 9.481, "b": 5.462, "c": 5.527, "beta": 125.37}, "sites": [["La", "4i", 0.2496, 0, 0.7446], ["Mg", "2a", 0, 0, 0], ["Mn", "2d", 0, 0.5, 0.5], ["O", "4i", 0.2595, 0, 0.1898], ["O", "8j", 0.0376, 0.2573, 0.2979]], "relaxed_in": "r²SCAN+U (U = 1.7 eV on Mn)", "starting_structure": "a calculated one from the Alexandria database"}, "ground_state": {"method": "r²SCAN+U", "program": "dft", "energy_above_hull_meV_per_atom": 0}, "notes_on_the_results": {"notes": ["By their coarse meshes of k-points, the list's energies can be several meV off.", "Spins are opposed in 2/3 of the Mn–Mn pairs at 5.47 Å and in half at 5.49 Å. The spins form alternating (1 1 −1) layers, 3.9 Å apart.", "This is the lowest state found from seven collinear starts. The list's distances and energies, per Mn, are from rougher runs with fewer k-points, on the structure relaxed from parallel spins. With the full k-points, and relaxed only where that promised a gain, this state lies 4.2 meV per Mn below parallel spins. Relaxing this order promised next to no gain, so its structure is the one to which the parallel start relaxed. The list leaves out further states, from −1.5 up."]}}